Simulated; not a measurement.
{"series": "Ions by the loss of NH3 from In(NH3)X2, in the gas", "what_changes": "the ligand X", "about": "These values are gathered from the members' own records, and the series may have further members that aren't given here. A pair of members is compared in the methods that have both. The methods disagree on it if two put it in opposite orders, each by more than any stated margin, and it's otherwise too close to tell if one is within that margin. Signs are counted likewise. A percentage is null where the mean size is within the margin. Agreement between methods doesn't show that they're right.", "quantities": [{"quantity": "the threshold at 0 K of dissociative ionisation, in eV", "methods_and_checks": ["A threshold is the least energy that an electron has to bring for the parts at rest, with no barrier or resonance calculated, and a negative one means that the step gives out energy. Single points in PySCF, in a triple-zeta basis with diffuse functions (quadruple zeta for CCSD(T)), on ωB97X-D3(BJ) structures, with a shared spin–orbit shift and, unless the value is vertical, zero-point energy. A member may never have been made. Each ion has the lowest form that any start reached. Other isomers weren't searched for, and may lie lower. The check that follows covers only the members that are marked as within it. On 16 measured thresholds of dissociative ionisation (of halomethanes, three hydrides and three carbonyls), ωB97M-V is off by a mean of 0.25 eV (2.1%), which passes the limit of 3% that was set beforehand, as do its trends."], "members": [{"member": "e⁻ + InH2(NH3) → InH2⁺ + NH3 + 2 e⁻ (X = H)", "ωB97M-V": 7.24, "PBE0-D3(BJ)": 7.3, "r²SCAN-D4": 7.42, "B2GP-PLYP-D3(BJ)": 7.23, "CCSD(T)": 7.27}, {"member": "e⁻ + InMe2(NH3) → InMe2⁺ + NH3 + 2 e⁻ (X = Me)", "ωB97M-V": 6.32, "PBE0-D3(BJ)": 6.3, "r²SCAN-D4": 6.43, "B2GP-PLYP-D3(BJ)": 6.27, "CCSD(T)": 6.37}, {"member": "e⁻ + InCl2(NH3) → InCl2⁺ + NH3 + 2 e⁻ (X = Cl)", "ωB97M-V": 8.99, "PBE0-D3(BJ)": 9.02, "r²SCAN-D4": 9.15, "B2GP-PLYP-D3(BJ)": 9.0, "CCSD(T)": 9.01}], "agreement": {"margin": 0.05, "all methods": {"on_each_member's_sign": {"agree": 3, "disagree": 0}, "on_each_pair's_order": {"agree": 3, "disagree": 0}}, "PBE0-D3(BJ) against ωB97M-V": {"on_each_member's_sign": {"agree": 3, "disagree": 0}, "on_each_pair's_order": {"agree": 3, "disagree": 0}, "mean_difference": 0.0233, "mean_absolute_difference_as_percent_of_the_mean_size": 0.5, "mean_absolute_difference_in_changes_between_members_as_percent_of_their_mean_size": 3.0}, "r²SCAN-D4 against ωB97M-V": {"on_each_member's_sign": {"agree": 3, "disagree": 0}, "on_each_pair's_order": {"agree": 3, "disagree": 0}, "mean_difference": 0.15, "mean_absolute_difference_as_percent_of_the_mean_size": 2.0, "mean_absolute_difference_in_changes_between_members_as_percent_of_their_mean_size": 2.6}, "B2GP-PLYP-D3(BJ) against ωB97M-V": {"on_each_member's_sign": {"agree": 3, "disagree": 0}, "on_each_pair's_order": {"agree": 3, "disagree": 0}, "mean_difference": -0.0167, "mean_absolute_difference_as_percent_of_the_mean_size": 0.3, "mean_absolute_difference_in_changes_between_members_as_percent_of_their_mean_size": 2.2}, "CCSD(T) against ωB97M-V": {"on_each_member's_sign": {"agree": 3, "disagree": 0}, "on_each_pair's_order": {"agree": 3, "disagree": 0}, "mean_difference": 0.0333, "mean_absolute_difference_as_percent_of_the_mean_size": 0.4, "mean_absolute_difference_in_changes_between_members_as_percent_of_their_mean_size": 1.1}}}, {"quantity": "the threshold at 0 K of dissociative attachment, with the electron on what remains, in eV", "methods_and_checks": ["A threshold is the least energy that an electron has to bring for the parts at rest, with no barrier or resonance calculated, and a negative one means that the step gives out energy. Single points in PySCF, in a triple-zeta basis with diffuse functions (quadruple zeta for CCSD(T)), on ωB97X-D3(BJ) structures, with a shared spin–orbit shift and, unless the value is vertical, zero-point energy. A member may never have been made. Each ion has the lowest form that any start reached. Other isomers weren't searched for, and may lie lower. Thresholds of attachment aren't checked against measurements."], "members": [{"member": "e⁻ + InH2(NH3) → InH2⁻ + NH3 (X = H)", "ωB97M-V": -0.78, "PBE0-D3(BJ)": -0.73, "r²SCAN-D4": -0.69, "B2GP-PLYP-D3(BJ)": -0.74, "CCSD(T)": -0.82}, {"member": "e⁻ + InMe2(NH3) → InMe2⁻ + NH3 (X = Me)", "ωB97M-V": -0.73, "PBE0-D3(BJ)": -0.66, "r²SCAN-D4": -0.64, "B2GP-PLYP-D3(BJ)": -0.75, "CCSD(T)": -0.81}, {"member": "e⁻ + InCl2(NH3) → InCl2⁻ + NH3 (X = Cl)", "ωB97M-V": -2.41, "PBE0-D3(BJ)": -2.33, "r²SCAN-D4": -2.28, "B2GP-PLYP-D3(BJ)": -2.47, "CCSD(T)": -2.47}], "agreement": {"margin": 0.05, "all methods": {"on_each_member's_sign": {"agree": 3, "disagree": 0}, "on_each_pair's_order": {"agree": 2, "disagree": 0, "too_close_to_tell": 1}}, "PBE0-D3(BJ) against ωB97M-V": {"on_each_member's_sign": {"agree": 3, "disagree": 0}, "on_each_pair's_order": {"agree": 2, "disagree": 0, "too_close_to_tell": 1}, "mean_difference": 0.0667, "mean_absolute_difference_as_percent_of_the_mean_size": 5.1, "mean_absolute_difference_in_changes_between_members_as_percent_of_their_mean_size": 1.8}, "r²SCAN-D4 against ωB97M-V": {"on_each_member's_sign": {"agree": 3, "disagree": 0}, "on_each_pair's_order": {"agree": 2, "disagree": 0, "too_close_to_tell": 1}, "mean_difference": 0.103, "mean_absolute_difference_as_percent_of_the_mean_size": 7.9, "mean_absolute_difference_in_changes_between_members_as_percent_of_their_mean_size": 2.4}, "B2GP-PLYP-D3(BJ) against ωB97M-V": {"on_each_member's_sign": {"agree": 3, "disagree": 0}, "on_each_pair's_order": {"agree": 2, "disagree": 0, "too_close_to_tell": 1}, "mean_difference": -0.0133, "mean_absolute_difference_as_percent_of_the_mean_size": 3.1, "mean_absolute_difference_in_changes_between_members_as_percent_of_their_mean_size": 6.0}, "CCSD(T) against ωB97M-V": {"on_each_member's_sign": {"agree": 3, "disagree": 0}, "on_each_pair's_order": {"agree": 2, "disagree": 0, "too_close_to_tell": 1}, "mean_difference": -0.06, "mean_absolute_difference_as_percent_of_the_mean_size": 4.6, "mean_absolute_difference_in_changes_between_members_as_percent_of_their_mean_size": 2.4}}}]}